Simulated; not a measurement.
{"formula": "GaAs", "space_group": "F-43m", "property": "point defect", "of": {"defect": "P on As's site"}, "method": {"name": "HSE06 supercell at one k-point, with the atoms relaxed from where r²SCAN left them after a search in PBEsol, and corrected for its size, with r²SCAN's changes of energy in a larger supercell of 128 atoms", "program": "VASP 6.6.1, with our DFT code for the band gap and the permittivities, and pydefect 0.10.1 for the correction", "known_error": "This sort of defect wasn't checked systematically, but donors' levels deeper than 0.1 eV were 0.3 eV from measured ones on average, and anion vacancies' 0.5 eV; those tests had no larger supercell and no relaxation in the hybrid. This method failed a later check on impurities of many sorts, though it would have passed without the cases in Ge. It missed 11 of 52 measured levels, and we allowed at most a fifth. With each missed one put at a band edge, it was off by 17% of the gap on average, and a guess of mid-gap by 24%. That leaves out 54 more, which it hadn't settled or hadn't been run for. Of the 33 in hosts other than Ge it missed 2, and was off by 9%, against that guess's 24%."}, "notes": ["An electron that might trap itself beside it wasn't sought. Only the nearest neighbours are listed, so longer bonds may be left out."], "structure": {"cell": {"a": 5.666}, "sites": [["Ga", "4a", 0, 0, 0], ["As", "4c", 0.25, 0.25, 0.25]], "relaxed_in": "r²SCAN", "starting_structure": "a measured one from the Crystallography Open Database"}, "values": {"host_band_gap_eV": 1.35, "stable_charges": [0], "transition_levels": []}, "ground_state": {"method": "r²SCAN", "program": "our DFT code", "energy_above_hull_meV_per_atom": 0, "magnetic_order": "none"}, "notes_on_the_results": {"notes": ["Charges from +2 to −2 were calculated, in a supercell of 54 atoms whose images lie 12.0 Å apart. There, at one mean-value k-point, away from Γ, VASP relaxed 14 defect structures with PBEsol, and then, with r²SCAN, the best at each charge that the defect held. A relaxation stops, often at its first step in the second functional, once it is predicted to gain under 4 meV more in the first or 8 meV in the second, and that gain is counted. One that runs out of steps may have up to 50 meV left. The size correction (after Kumagai and Oba) uses a static permittivity of 13.6.", "VASP then relaxed the perfect cell and one of the defect's structures in HSE06, on the same lattice. The perfect cell's atoms hardly moved. The valence-band top is the perfect cell's highest level, moved by r²SCAN's step from its k-point to the true top, and the gap of 1.4 eV is HSE06's by our DFT code.", "With r²SCAN, VASP also relaxed the states that are stable or nearly so in a larger supercell, of 128 atoms whose images lie 16.0 Å apart, and corrected them likewise. That changed their energies by −0.01 eV at 0. HSE06 wasn't run in that cell, and its energies at those charges are given the same changes.", "The defect is neutral at every Fermi level, with no level found in the gap. No positive state was found to be stable in the gap. No negative state was found to be stable in the gap.", "Counting from the valence-band top, the study from r²SCAN's energies, in the same gap, has no level in the gap.", "At a charge of 0, it has 4 Ga at 2.40 Å, where As had 4 Ga at 2.45 Å.", "The defect's own relaxation in HSE06 gained 0.00 eV at 0.", "The functionals r²SCAN, HSE06 and DD-RSH-CAM agree that this defect stays neutral, with no donor or acceptor level. These results aren't independent: each hybrid starts from r²SCAN's structures and spins and tries no other charge, and r²SCAN takes HSE06's band edges.", "The remaining notes are on the crystal's structure and ground state.", "At its size, the gap in r²SCAN is typically 20 to 40% too narrow, by our tests, and can be under half the real one."]}, "run_times": {"this_property": ["Our DFT code, r²SCAN single point (2 atoms, 6×6×6 k-mesh): 3 s on 4 vCPUs (AMD EPYC).", "Our DFT code, HSE06 single point with band energies (2 atoms, 7×7×7 k-mesh, bands at 1 k-point): 8 s on 16 vCPUs (AMD EPYC).", "Our DFT code, r²SCAN single point with band energies (2 atoms, 7×7×7 k-mesh, bands at 4 k-points): 4 s on 4 vCPUs (AMD EPYC).", "Our DFT code, r²SCAN DFPT Γ-point phonons, permittivity and Born charges with their ground state (2 atoms, 8×8×8 k-mesh, further k-points of its own for the field's response): 16 s on 4 vCPUs (Intel Xeon).", "pydefect, finite-size charge corrections, 11 runs: 1 to 3 s each on 4 vCPUs (AMD EPYC), summing to 20 s.", "Its runs, timed or not, include those on the perfect crystal, and the semilocal search for the defect's structures."]}}